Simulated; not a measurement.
{"formula": "Ni3O4", "space_group": "Cmmm", "property": "surface energy and band edges", "of": {"face": "(1 1 1)", "termination": "half a plane of Ni, with O at 0.51 Å beneath it as cut"}, "method": {"name": "r²SCAN+U (U = 2.4 eV on Ni) on a slab, with HSE06 for the band edges that are marked so", "program": "dft"}, "notes": ["The cut leaves half of one plane on each side, and a face that ends in a whole plane can have very different values.", "The cut breaks 24.7 Ni–O (1.88 to 2.07 Å) bonds per nm², for the two new faces together.", "With a U, the d or f electrons at a face may have several states, and no other was sought.", "The slab is bare and stoichiometric. A learned potential (PET-OMat) chose its cut and starting positions, from which r²SCAN+U relaxed it, with its middle held.", "The remaining notes are on the crystal's structure and ground state.", "In our tests on oxides of divalent Mn or Ni, the gap in r²SCAN with a U was mostly too narrow, by up to 1.8 eV.", "r²SCAN+U can choose the wrong magnetic order, or give one to a crystal that really has none."], "caution": "Some of these results are doubtful; see the notes after them.", "values": {"surface_energy_J_per_m2": null, "ionisation_energy_eV": null, "electron_affinity_eV": null}, "structure": {"cell": {"a": 5.943, "b": 8.2, "c": 2.847}, "sites": [["Ni", "2a", 0, 0, 0], ["Ni", "4f", 0.25, 0.25, 0.5], ["O", "4h", 0.2067, 0, 0.5], ["O", "4i", 0, 0.2271, 0]], "relaxed_in": "r²SCAN+U (U = 2.4 eV on Ni)", "starting_structure": "a calculated one from the Materials Project", "slab": {"atoms": 112, "thickness_A": 19.6, "surface_cell": {"a": 5.81, "b": 10.13, "gamma": 105.7}}}, "ground_state": {"method": "r²SCAN+U", "program": "dft", "energy_above_hull_meV_per_atom": 10, "magnetic_order": "antiferromagnetic"}, "notes_on_the_results": {"notes": ["The slab, or the cell that it's set against, may not have kept the crystal's state of spins and orbitals. So its figures are unreliable, and none is given as a value."], "on_the_method": {"known_error": "None applies, since it gives no value."}}, "run_times": {"this_property": ["The learned potential PET-OMat, first guess at the structure, which DFT may not use (14 atoms): 9 s on 4 vCPUs (AMD EPYC).", "The learned potential PET-OMat, screening and relaxations of candidate slabs, 5 runs: from 74 s (at most 179 atoms, 1 face) to 3.6 min (at most 96 atoms, 12 faces) on 16 vCPUs, summing to 9.7 min.", "r²SCAN+U relaxation in a fixed cell, 8 runs (spin-polarised, cell with vacuum): from 69 s (42 atoms, 9 k-points, 8 steps) to 11 min (112 atoms, 12 k-points, 7 steps) on 16 vCPUs (AMD EPYC), summing to 37 min.", "r²SCAN+U single point, 17 runs (spin-polarised): from 25 s (42 atoms, 9 k-points, cell with vacuum) to 7.5 min (112 atoms, 15 k-points, cell with vacuum) on 16 vCPUs, summing to 51 min.", "r²SCAN+U single point, 4 runs (14 atoms, spin-polarised): from 21 s (96 k-points) to 44 s (210 k-points) on 4 vCPUs (AMD EPYC), summing to 1.9 min.", "r²SCAN+U single point with band energies, 4 runs (spin-polarised, cell with vacuum): from 4.0 min (70 atoms, 25 k-points, bands at 24 k-points) to 12 min (112 atoms, 15 k-points, bands at 18 k-points) on 16 vCPUs (AMD EPYC), summing to 38 min.", "r²SCAN+U single point with band energies (14 atoms, 4×4×4 k-mesh, bands at 1 k-point, spin-polarised): 9 s on 4 vCPUs (AMD EPYC).", "HSE06 single point with band energies (14 atoms, 4×4×4 k-mesh, bands at 1 k-point, spin-polarised): 52 s on 16 vCPUs (Intel Xeon).", "HSE06 single point (42 atoms, 9 k-points, spin-polarised, cell with vacuum): 68 min on 16 vCPUs (AMD EPYC).", "HSE06 single point, 3 runs (70 atoms, spin-polarised, cell with vacuum): from 1.7 h (9 k-points) to 2.1 h (6 k-points) on 32 vCPUs (AMD EPYC), summing to 5.7 h.", "Together these used 236 vCPU-hours.", "These runs were for 5 cuts of its faces together."]}}